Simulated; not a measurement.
{"property": "binding of a point defect to a dislocation", "host": "InP", "host_structure": "zinc-blende", "dislocation": "perfect 60° dislocation", "burgers_vector": "1/2⟨110⟩, 4.18 Å long", "line": "⟨110⟩", "glide_plane": "{111}", "core": "P core", "form": "glide set, with a 5/7 ring and a single period (rings as seen along the line)", "defect": "In vacancy", "series": ["Substitutes for In, and its vacancy, at the perfect 60° dislocation (P core) in InP, by defect", "In vacancy at the dislocations of InP, by dislocation"], "definition": "The defect's energy in the perfect crystal less that at its best place found at the core, each over the same cell without it, so that a positive value means attraction. The defect is defined by the atoms added and removed, and may take any shape. The main value has the Fermi level 63% of the way up each method's own gap, which is about as near to the middle as the clean cores stay neutral in HSE06, and on each side the charge that HSE06 makes stable there, among those found. The cores' own bands keep their filling.", "cell": "A periodic cell of 576 atoms, 16.7 Å long along the line, has two straight dislocations of opposite sign. Each lies 20 Å from the nearest other, and the cell was strained to cancel its mean stress, except along the line. They were begun undissociated, and the cell is too small for widely split partials. The two cores are chemically unlike, and can carry opposite charges, which shifts each one's electrostatic potential. One dislocation takes the defect.", "method": "Plane-wave PAW DFT in our DFT code, at 0 K, with no vibrations or spin–orbit coupling. Every run has a cutoff of 330 eV (the middle of its fade, and below the program's default for many elements) and Gaussian smearing of 0.01 eV. r²SCAN relaxed the structures, at its own lattice. The values in HSE06 and a dielectric-dependent r²SCAN hybrid (10.3% exact exchange, which is 1/ε∞ in r²SCAN) are single points on those. Each supercell's energy follows our DFT code's search for lower electronic states, magnetic ones included. The reference is a perfect supercell of 576 atoms with the same length along the line. Forces are under 0.02 eV/Å, at the k-point (¼, ¼, ¼). Charged cells have Kumagai and Oba's correction, with r²SCAN's static permittivity (a mean of 12.7), and the two cells are aligned by the potential at the atoms farthest from the cores. A charge counts only where our own test finds its carriers bound to the defect, and not spread through the cell or along a core. A carrier that only a hybrid's own relaxation would trap is missed.", "search": "At the core the learned potential PET-MAD made 57 relaxations, from unlike sites and from random leaps. At each charge of the main search another learned potential relaxed 37 starts. In 128 more in all, a neighbour had filled the vacancy. DFT relaxed 52 structures: the lowest of those and some sites picked for their strain or bonding, and at other charges its own lowest and some with a bond opened. The perfect crystal was searched likewise, with 25 in DFT.", "known_errors": "This kind of calculation missed its small check against measurements. In Si, r²SCAN binds neutral O 44% and neutral B 90% more strongly than measured, and neutral Au 53% more weakly, though measurements average over sites. A weaker check of sites, mostly against images of nitride alloys, passed with 9 of 10: in eight cases in GaN, AlN and diamond (four from one experiment) r²SCAN puts the solute on the observed side of the core, as its size alone would, and in GaN it picks the dislocation that gathers more Al, but not the one that gathers more Mg. Binding energies in other hosts, and the charge levels, are unchecked. In 15 repeats, a cell with 1.8 times the atoms changed r²SCAN's binding by 0.025 eV (3%) on average, and by up to 0.08 eV (20%) for a charged dopant in GaAs. In 5, a longer line changed it by 0.016 eV (1%) on average. In 29 random cases, two searches from different seeds, one twice as wide and neither with exchanges of atoms, gave main values within 0.05 eV in 25. For a vacancy and an interstitial in SiC they differed by 0.6 and 0.7 eV (19 and 66%). In 6 cases the energy at some charge differed by over 0.1 eV, so the other charges and the levels are less sure. On 67 bindings in 14 semiconductors, r²SCAN in VASP differed by 0.024 eV (2%) on average, and at most by 0.18 eV (43%), for Cu in InP. That leaves out five in which VASP ended in another spin state, and those in which it gave no value. In 58 tests of r²SCAN, PBEsol and RPBE on small cells, these settings gave forces within 0.5% of those at 600 eV with the default cores.", "doubts": ["A charged defect's binding here includes the electrostatic potential of a charged line, which depends on the distance to the other core, and in a real crystal on its screening.", "Some of these results are doubtful; see the notes after them."], "charge": {"at_the_core": 1, "in_the_perfect_crystal": 1}, "binding_energy_eV": {"r²SCAN": 1.87, "HSE06": 2.01, "dielectric-dependent r²SCAN hybrid": 2.02}, "agreement": "All find attraction. They span 0.15 eV, or 8% of their mean size.", "by_charge": {"+3": {"r²SCAN at the core": "3 P + 1 In at 2.06–2.66 Å from the defect's middle, 0.0 μB, but not stable while the clean core is neutral, so the core itself may hold these carriers", "r²SCAN in the perfect crystal": "1 P + 3 In at 2.58–3.09 Å from the defect's middle, 0.0 μB"}, "+2": {"r²SCAN at the core": "5 P + 2 In at 2.76–3.30 Å from the defect's middle, 1.0 μB, but not stable while the clean core is neutral, so the core itself may hold these carriers", "r²SCAN in the perfect crystal": "3 In + 1 P at 2.59–2.72 Å from the defect's middle, 1.0 μB, and metastable, as freeing carriers to a band gains 0.14 eV"}, "+1": {"r²SCAN at the core": "4 P at 2.16–2.82 Å from the defect's middle, 0.0 μB", "r²SCAN in the perfect crystal": "3 In + 1 P at 2.10–2.80 Å from the defect's middle, 0.0 μB", "binding_eV": {"r²SCAN": 1.87, "HSE06": 2.01}}, "0": {"r²SCAN at the core": "4 P at 1.85–2.81 Å from the defect's middle, 1.0 μB", "r²SCAN in the perfect crystal": "3 In + 1 P at 1.89–2.63 Å from the defect's middle, 1.0 μB", "binding_eV": {"r²SCAN": 2.02}}, "−1": {"r²SCAN at the core": "2 P + 2 In at 1.94–2.73 Å from the defect's middle, 0.0 μB", "r²SCAN in the perfect crystal": "4 P at 2.24–2.58 Å from the defect's middle, 2.0 μB, and metastable, as freeing carriers to a band gains 0.08 eV"}, "−2": {"r²SCAN at the core": "leaves electrons in a band", "r²SCAN in the perfect crystal": "4 P at 2.24–2.59 Å from the defect's middle, 1.0 μB"}, "−3": {"r²SCAN at the core": "4 P at 2.06–2.59 Å from the defect's middle, 0.0 μB, and metastable, as freeing carriers to a band gains 0.98 eV", "r²SCAN in the perfect crystal": "4 P at 2.24 Å from the defect's middle, 0.0 μB"}}, "charge_levels": {"about": "Transitions between the charges that count, in eV above the perfect crystal's valence edge, so with no shallow, hydrogen-like ones. HSE06 has only the charges that r²SCAN makes stable in or near its gap, at the core or in the crystal. The core's are given only within the window in which the clean core stays neutral, as judged by the clean array's bands and by opening or forming a bond to trap two carriers, with like trials of one.", "r²SCAN": {"crystal's_gap": 1.03, "in_the_perfect_crystal": {"+3/+1": 0.07, "+1/−3": 0.79}, "window": [0.53, 0.89], "at_the_core": {"+1/−1": 0.72}, "binding_eV_with_the_Fermi_level_at_the_window's_ends": [1.87, 1.84]}, "HSE06": {"crystal's_gap": 1.36, "in_the_perfect_crystal": {"+3/+1": 0.39, "+1/−3": 1.08}, "window": [0.81, 1.2], "at_the_core": {"+1/−1": 1.01}, "binding_eV_with_the_Fermi_level_at_the_window's_ends": [2.01, 1.9]}}, "by_place": {"about": "r²SCAN's binding at each unlike place that it relaxed, with the charge −3 there and in the perfect crystal. It leaves out 7 where the defect didn't hold that charge or the other dislocation changed, which may be lower.", "columns": ["x from the core's middle (Å)", "y", "the clean site's volume (% over the crystal's)", "nearest atoms", "binding (eV)"], "rows": [[-1.9, 1.1, -2.5, "4 P at 2.06–2.59 Å from the defect's middle", 0.58], [-8.4, 11.4, 0.0, "4 P at 2.22–2.27 Å from the defect's middle", 0.01, "between the dislocations"]]}, "structures_in_r²SCAN": {"about": "Of the main states. Atoms are given in Å from the middle of the defect, with z along the line, and at the core y normal to {111}. The crystal's nearest neighbours are 2.56 Å apart.", "clean_core": {"period_ang": 4.18, "in_8.35_ang_of_line": {"rings_of_3_4_5_or_7_atoms": {"5": 2, "7": 6}, "atoms_without_their_four_usual_neighbours": {"P bonded to 2 In and 1 P": 2, "P bonded to 3 In and 1 P": 2}}, "shortest_and_longest_bonds_ang": {"In–P": [2.49, 2.72], "P–P": [2.21, 2.21]}, "least_and_greatest_bond_angle_deg": [83, 136]}, "at_the_core": {"ang_from_the_core's_middle": 2.1, "side": "away from the extra half-plane (stretched)", "clean_site's_Voronoi_volume_percent_over_the_crystal's": 0.7, "clean_site's_neighbours": {"P": 4}, "electron's_potential_energy_at_the_clean_site_over_the_far_atoms'_eV": 0.19, "nearest_atoms": "4 P at 2.16–2.82 Å from the defect's middle", "ang_off_its_site": 1.1, "host_atoms_that_moved_over_0.3_bonds": 3, "moment_added_to_the_cell_muB": 0.0, "charge_correction_eV": 0.06, "atoms": ["P 0.21 -0.50 2.09", "P 2.14 -0.24 -1.24", "P -2.65 -0.52 -0.23", "P 0.46 2.78 0.14", "In -0.26 -2.91 1.25", "In 1.14 0.54 -3.51", "P 2.25 -0.61 3.02", "P 0.64 -3.73 -0.99", "In 2.92 -2.69 -1.14", "In -3.81 0.50 1.76", "P -0.75 -0.82 4.12", "In -0.76 3.87 -1.82", "In -0.74 3.77 2.11", "In -0.52 -3.03 -3.20", "In -3.94 0.56 -2.08"]}, "in_the_perfect_crystal": {"nearest_atoms": "3 In + 1 P at 2.10–2.80 Å from the defect's middle", "moment_added_to_the_cell_muB": 0.0, "charge_correction_eV": 0.06, "shape": "An atom of the other element has filled the vacancy, which leaves an antisite and a vacancy of that element.", "atoms": ["In -0.95 0.47 1.82", "In -0.04 -2.10 0.27", "P -1.23 0.89 -2.16", "In 2.66 0.89 0.08", "P -1.14 3.13 1.97", "P 1.11 -3.21 -1.88", "P -3.38 0.16 -2.22", "P -3.50 -0.02 2.03", "P -2.34 -3.31 0.03", "P -0.22 0.16 -4.05", "P -1.28 3.15 -2.24", "P 3.57 -0.01 -2.08", "P 2.37 3.39 -0.01", "P 0.01 -0.04 4.18", "P 1.20 -3.39 2.14", "P 3.64 -0.04 2.18"]}}, "notes_on_the_results": {"doubts": ["Atoms over two bonds from the defect moved by up to 0.8 Å, so the core has shifted or been rebuilt, and the value holds for one defect in each 17 Å of line."]}, "run_times": ["r²SCAN relaxation of the host alone in the dipole's cell, with a search for lower electronic states, in our DFT code (576 atoms): 53 s on one H200.", "a search of a defect's sites and shapes, with the learned potential PET-MAD, 2 runs (576 atoms): 346 to 350 s each on 16 vCPUs (AMD EPYC).", "r²SCAN relaxation of the defect in the dipole's cell, with a search for lower electronic states, in our DFT code, 52 runs (575 atoms): 51 to 296 s each on one H100.", "relaxations with a learned potential, and not DFT, 22 runs (575 atoms): 5 to 12 s each on one shared H100.", "HSE06 single point of the defect in the dipole's cell, with a search for lower electronic states, in our DFT code, 3 runs (575 atoms): 117 to 128 s each on one H100.", "HSE06 single point of the host alone in the dipole's cell, with a search for lower electronic states, in our DFT code (576 atoms): 116 s on one H100.", "r²SCAN relaxation of carriers that the clean core traps, in the dipole's cell, with a search for lower electronic states, in our DFT code (576 atoms): 379 s on one H200.", "HSE06 single point of carriers that the clean core traps, in the dipole's cell, with a search for lower electronic states, in our DFT code (576 atoms): 240 s on one H200.", "r²SCAN relaxation of carriers that the clean core traps, in the dipole's cell, with a search for lower electronic states, in our DFT code, 7 runs (576 atoms): 55 to 415 s each on one H100.", "r²SCAN relaxation of the host after the guest has left, in the dipole's cell, with a search for lower electronic states, in our DFT code (576 atoms): 72 s on one H100.", "HSE06 single point of carriers that the clean core traps, in the dipole's cell, with a search for lower electronic states, in our DFT code, 2 runs (576 atoms): 127 to 142 s each on one H100.", "dielectric-dependent r²SCAN hybrid single point of the defect in the dipole's cell, with a search for lower electronic states, in our DFT code (575 atoms): 158 s on one H100.", "dielectric-dependent r²SCAN hybrid single point of the host alone in the dipole's cell, with a search for lower electronic states, in our DFT code (576 atoms): 153 s on one H100.", "r²SCAN relaxation of the host alone in the perfect supercell, with a search for lower electronic states, in our DFT code (576 atoms): 46 s on one H100.", "r²SCAN relaxation of the defect in the perfect supercell, with a search for lower electronic states, in our DFT code, 11 runs (575 atoms): 55 to 351 s each on one H200.", "r²SCAN relaxation of the defect in the perfect supercell, with a search for lower electronic states, in our DFT code, 14 runs (575 atoms): 50 to 121 s each on one H100.", "HSE06 single point of the defect in the perfect supercell, with a search for lower electronic states, in our DFT code, 2 runs (575 atoms): 114 to 126 s each on one H100.", "HSE06 single point of the host alone in the perfect supercell, with a search for lower electronic states, in our DFT code (576 atoms): 111 s on one H200.", "HSE06 single point of the defect in the perfect supercell, with a search for lower electronic states, in our DFT code (575 atoms): 113 s on one H200.", "dielectric-dependent r²SCAN hybrid single point of the defect in the perfect supercell, with a search for lower electronic states, in our DFT code (575 atoms): 159 s on one H100.", "dielectric-dependent r²SCAN hybrid single point of the host alone in the perfect supercell, with a search for lower electronic states, in our DFT code (576 atoms): 148 s on one H200."]}